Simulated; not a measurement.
{"formula": "InTaO4", "space_group": "Pbcn", "property": "electric field gradients and quadrupole couplings", "method": {"name": "r²SCAN", "program": "dft", "known_error": "In our tests on 74 crystals, 83 quadrupole couplings of various elements lay typically 10% from the measured ones, and within 25% four times in five, though small ones can be far off."}, "notes": ["The gradients are for atoms at rest. Vzz is the tensor's principal value of largest size. A coupling is the size of eQVzz/h, for the isotope's tabulated quadrupole moment Q (Stone, IAEA, INDC(NDS)-0833, 2021). A site's number counts its element's sites in the structure's order.", "Spin–orbit coupling is left out, which can move the gradients at and beside In and Ta. In our tests it moved some heavy elements' by next to nothing, and Bi's in Bi₂Se₃ by over half.", "The remaining notes are on the crystal's structure and ground state.", "In a wide-gap oxide of Ti, V, Nb, Ta, Mo or W, the gap in r²SCAN is typically 0 to 15% below the measured edge of absorption, by our tests."], "caution": "Some of these results are doubtful; see the notes after them.", "structure": {"cell": {"a": 4.559, "b": 12.374, "c": 5.072}, "sites": [["In", "4c", 0, 0.0704, 0.25], ["Ta", "4c", 0, 0.3246, 0.25], ["O", "8d", 0.2377, 0.1995, 0.0624], ["O", "8d", 0.2438, 0.4335, 0.097]], "relaxed_in": "r²SCAN", "starting_structure": "a guess, made by putting other elements into another crystal's structure, and relaxing or resizing it with learned potentials"}, "values": {"sites": {"In": {"Vzz_1e21_V_per_m2": 5.68, "asymmetry": 0.78, "Vzz_axis": "at 83° to its shortest bond (to O)", "isotope": "115In", "quadrupole_coupling_size_MHz": 106, "highest_NQR_line_MHz": 16.8}, "Ta": {"Vzz_1e21_V_per_m2": -3.92, "asymmetry": 0.99, "isotope": "181Ta", "quadrupole_coupling_size_MHz": 301, "highest_NQR_line_MHz": 57.6}, "O1": {"Vzz_1e21_V_per_m2": -5.78, "asymmetry": 0.57, "isotope": "17O", "quadrupole_coupling_size_MHz": 3.58, "highest_NQR_line_MHz": 1.02}, "O2": {"Vzz_1e21_V_per_m2": -5.01, "asymmetry": 0.23, "isotope": "17O", "quadrupole_coupling_size_MHz": 3.1, "highest_NQR_line_MHz": 0.921}}}, "ground_state": {"method": "r²SCAN", "program": "dft", "energy_above_hull_meV_per_atom": 100, "magnetic_order": "none"}, "notes_on_the_results": {"notes": ["By Löwdin's projections, In's p orbital along the axis of Vzz holds 0.37 electrons, and the two across it 0.41 each on average. These counts move charge from anions to cations, so they compare only between sites with like neighbours, and to about 0.03 electron. In our tests an imbalance of under 0.2 electron followed the gradient poorly.", "Where the asymmetry is near 1, Vzz's sign and axis say little.", "The remaining notes are on the crystal's structure and ground state.", "The crystal lies 100 meV per atom above another structure of this formula, a measured one (COD 4329321) in space group P2/c."]}, "run_times": {"this_property": ["r²SCAN single point with electric field gradients (24 atoms, 128 k-points): 23 s on 4 vCPUs (AMD EPYC).", "r²SCAN single point (24 atoms, 128 k-points): 34 s on 4 vCPUs (AMD EPYC).", "Together these used 3.8 vCPU-minutes."]}}